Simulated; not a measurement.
{"formula": "ZnSc2S4", "space_group": "Fd-3m", "property": "an insulator's gap by GW with its levels iterated, and r²SCAN's screening held", "method": {"name": "evGW₀, starting from the crystal as relaxed in r²SCAN", "program": "VASP 6.6.1; our DFT code", "as_run": ["evGW₀, by VASP on top of our DFT code's G₀W₀, on the structure that r²SCAN relaxed in our DFT code, without spin–orbit coupling or phonons. The levels in G are iterated, while the orbitals and the screening stay r²SCAN's."], "by_quantity": ["band gap, least direct gap: evGW₀"], "in_general": "The quasiparticle levels are put back into the Green's function until they reproduce themselves, while the orbitals and the screening stay r²SCAN's. That suits s and p semiconductors, and fails where r²SCAN's bands are poor. Spin–orbit coupling and phonons are left out. On nine simple solids it missed measured gaps, with phonons' effect removed, by 0.1 eV on average and 0.4 at worst. Our DFT code calculates the first step and VASP the further cycles. Our own scripts extrapolate the first step in plane waves and k-points, add the cycles' change, and interpolate onto denser bands."}, "notes": ["evGW₀, by VASP on top of our DFT code's G₀W₀, on the structure that r²SCAN relaxed in our DFT code, without spin–orbit coupling or phonons. The levels in G are iterated, while the orbitals and the screening stay r²SCAN's."], "structure": {"origin_choice": 2, "cell": {"a": 10.491}, "sites": [["Zn", "8a", 0.125, 0.125, 0.125], ["Sc", "16d", 0.5, 0.5, 0.5], ["S", "32e", 0.2545, 0.2545, 0.2545]], "relaxed_in": "r²SCAN", "starting_structure": "a calculated one from the Materials Project"}, "values": {"band_gap_by_evGW₀_in_eV": 2.31, "least_direct_gap_by_evGW₀_in_eV": 2.31}, "notes_on_the_results": {"notes": ["Band gap by evGW₀: 2.31 eV, direct, at Γ.", "Between the two edge states r²SCAN gives a gap of 0.93 eV, one step of GW from it gives 2.07 and evGW₀ gives 2.31.", "One step keeps only the share Z of the correction, 0.77 at the top and 0.78 at the bottom, and iterating the levels restores part of the rest.", "Convergence: the first step is our DFT code's, extrapolated in its k-mesh and basis, with a remainder that is fitted to higher cutoffs in small cells. What the cycles add to it is VASP's, on 8 k-points with the screening cut off at 100 eV. The numerical error is about ±0.08 eV, its largest part from the first step's extrapolations."], "on_the_method": {"caveats": ["The numerical error is about ±0.08 eV, its largest part from the first step's extrapolations."], "uncertainty_of_the_calculation": {"band gap": "0.08 eV"}}}, "run_times": {"this_calculation": ["Our DFT code, G₀W₀@r²SCAN quasiparticle energies with their ground state, 4 runs (14 atoms): from 14 s (4 k-points, 771 bands, 105 eV screening cutoff) to 29 s (4 k-points, 1,455 bands, 165 eV screening cutoff) on 4 vCPUs (AMD EPYC), summing to 83 s.", "Our DFT code, G₀W₀@r²SCAN quasiparticle energies with their ground state, 2 runs (14 atoms): 27 s (4×4×4 k-mesh, 713 bands, 100 eV screening cutoff) and 41 s (4 k-points, 2,814 bands, 260 eV screening cutoff) on 16 vCPUs (AMD EPYC).", "Our DFT code, r²SCAN single point with band energies (14 atoms, 5×5×5 k-mesh, bands at 3 k-points): 6 s on 4 vCPUs (Intel Xeon 6975P-C)."]}}